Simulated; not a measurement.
{"formula": "La2MgNi4As3", "space_group": "P-4m2", "property": "plasma frequency and Fermi velocity", "method": {"name": "r²SCAN", "program": "The DFT code and BoltzTraP2 26.3.1", "known_error": "In our tests on 28 metals, its plasma frequencies missed the measured ones by 13% in the median and were mostly too high, most of all in the magnets Fe and FeSn, at 1.7 and 2.6 times the measured."}, "notes": ["BoltzTraP2 interpolated the bands from 312 irreducible k-points. The sums over the Fermi surface are at 300 K, without spin–orbit coupling. The plasma frequency is Drude's, unscreened. All electrons are taken to have one mean free path λ, which isn't calculated. Correlations that make electrons heavier are left out."], "structure": {"cell": {"a": 4.149, "c": 9.993}, "sites": [["La", "2g", 0, 0.5, 0.2638], ["Mg", "1a", 0, 0, 0], ["Ni", "1c", 0.5, 0.5, 0.5], ["Ni", "1d", 0, 0, 0.5], ["Ni", "2g", 0, 0.5, 0.8623], ["As", "1b", 0.5, 0.5, 0], ["As", "2g", 0, 0.5, 0.6256]], "relaxed_in": "r²SCAN", "starting_structure": "a calculated one from the Alexandria database"}, "values": {"plasma_frequency_eV": 3.28, "rms_fermi_velocity_1e5_m_per_s": 3.35, "resistivity_times_mean_free_path_1e-16_ohm_m2": 17.2, "lowest_plasma_frequency_eV": 2.78, "highest_plasma_frequency_eV": 3.51, "resistivity_times_mean_free_path_along_best_axis_1e-16_ohm_m2": 14.8, "resistivity_times_mean_free_path_along_worst_axis_1e-16_ohm_m2": 25.6}, "ground_state": {"method": "r²SCAN", "program": "dft", "energy_above_hull_meV_per_atom": 91, "magnetic_order": "none"}, "notes_on_the_results": {"notes": ["The plasma frequency is 3.51 eV in the ab plane and 2.78 along c, with a root mean square of 3.28. On their own k-mesh, these sums have 0.63 states per eV and atom at the Fermi level.", "The resistivity times λ is 14.8 × 10⁻¹⁶ Ω m² in the ab plane and 25.6 along c, with a harmonic mean of 17.2."]}, "run_times": {"this_property": ["r²SCAN single point with band energies (10 atoms, 256 k-points, bands at 56 k-points): 27 s on 4 vCPUs (AMD EPYC).", "r²SCAN single point with band energies, 4 runs (10 atoms, 256 k-points): from 14 s (bands at 126 k-points) to 27 s (bands at 320 k-points) on 16 vCPUs (AMD EPYC), summing to 91 s.", "BoltzTraP2, band interpolation and Boltzmann transport, 3 runs (10 atoms, 6 bands): from 4 s (56 irreducible k-points) to 4 s (312 irreducible k-points) on 4 vCPUs (AMD EPYC), summing to 12 s.", "Together these used 27 vCPU-minutes."]}}